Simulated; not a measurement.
{"title": "Co-reactant's ligand exchange, on β-Si₃N₄(0001) with 6.0 NH₂ and 6.0 NH per nm²: first GaMe₃ binds at N–H and loses Me as CH₄; and in this step N₂H₄ replaces the grafted group's Me with NHNH₂, releasing CH₄", "sort": "co-reactant's ligand exchange", "process": "Steps of this sort occur in a co-reactant's half-cycle of atomic layer deposition. These molecules and this surface are one of many combinations that were calculated for comparison, and need not be a working process.", "equation": "N–GaMe₂* + N₂H₄ → N–GaMe(NHNH₂)* + CH₄", "notation": "A star marks what is bound to the surface. The atoms before a grafted atom count the surface's hydrogens that its ligands have taken, and it may be bonded to more. Me is methyl.", "surface": "β-Si₃N₄(0001) with 6.0 NH₂ and 6.0 NH per nm², carrying the product of N–H* + GaMe₃ → N–GaMe₂* + CH₄. Its Ga atom is bonded to one N and one NH₂ of the face's own", "molecules": ["GaMe₃, trimethylgallium (TMGa)", "N₂H₄, hydrazine", "CH₄, methane"], "series": [{"series": "on several surfaces: first GaMe₃ binds at X–H and loses Me as CH₄; and in this step N₂H₄ replaces the grafted group's Me with NHNH₂, releasing CH₄", "what_changes": "the surface", "here": "β-Si₃N₄(0001) with 6.0 NH₂ and 6.0 NH per nm²"}, {"series": "on β-Si₃N₄(0001) with 6.0 NH₂ and 6.0 NH per nm²: first MMe₃ binds at N–H and loses Me as CH₄; and in this step N₂H₄ replaces the grafted group's Me with NHNH₂, releasing CH₄", "what_changes": "the central atom M", "here": "Ga"}, {"series": "on β-Si₃N₄(0001) with 6.0 NH₂ and 6.0 NH per nm²: first GaL₃ binds at N–H and loses L as HL; and in this step N₂H₄ replaces the grafted group's L with NHNH₂, releasing HL", "what_changes": "the ligand L", "here": "Me"}, {"series": "on β-Si₃N₄(0001) with 6.0 NH₂ and 6.0 NH per nm²: first GaMe₃ binds at N–H and loses Me as CH₄; and in this step HY replaces the grafted group's Me with Y, releasing CH₄", "what_changes": "the molecule HY", "here": "N₂H₄"}], "method": {"slab": "The slab was cut from the bulk crystal, with five atomic planes. Its lowest layers are held at the bulk's places, and their cut bonds are capped with H. Its top was annealed with the learned potential PET-MAD-S 1.6, and r²SCAN+rVV10 then chose among several forms. The cell has r²SCAN+rVV10's own lattice constants. The crystal's own narrow channels run straight through the slab, to its held back. For this record DFT relaxed all but the 60 held atoms of the slab's 167 (GaSi₄₅C₂H₅₀N₆₉), in a periodic cell of 13.16 by 13.16 Å at 120° (1.50 nm²) that is 25 Å high. Any DFT that went into making the slab beforehand, as for its lattice constants, was done in our DFT code, another plane-wave PAW code.", "dft": "Plane-wave PAW DFT in VASP 6.6.1, with a cutoff of 500 eV, the Γ point alone, Gaussian smearing of 0.01 eV and a dipole correction. Each gas is one molecule in a box, at the same cutoff. The PAW datasets are VASP's C_GW_new, Ga_d, H_GW, N_GW_new and Si, whose projectors are applied in real space on slabs. Structures were converged on r²SCAN+rVV10's own forces, to 0.03 eV/Å unless a doubt says otherwise, by our optimiser, in which a learned potential only chooses the next point. Each energy is then a single point from a fresh start, with its total moment held at a whole number. Where a closed shell on a slab had orbitals that polarise easily, or a narrow gap, a start with opposed moments was tried too, and a triplet if that won, if the gap was narrow or, in r²SCAN+rVV10, if one atom had filled and empty levels close together. A molecule with a small gap was tried at other total moments. Other methods began from r²SCAN+rVV10's moments, and on a slab kept an open shell's total. The lowest state is given, and that search can miss a lower one. The values in HSE06-D3(BJ), rev-vdW-DF2 and RPBE are such single points on r²SCAN+rVV10's structures, and not those methods' own minima or saddles. RPBE has no dispersion term, so can put a state that dispersion binds, as it does a large adsorbed molecule, far too high. Short launches in RPBE start each run, seed its spins, and print the charges of r²SCAN+rVV10's orbitals, which they then hold still. Their energies and forces, of which VASP can warn, aren't used.", "search": "Paths were searched with the potential PET-MAD (PET-MAD-S 1.6, learned from r²SCAN without spin), with D3(BJ) added. From 8 choices of reacting atoms it relaxed 224 poses with the bonds half made, tried to climb from 32 of them to saddles, and drove the bonds from 20 other starts, and found 40 paths, repeats included. The choices were of these sorts: at the grafted Ga, with the molecule's hydrogen going straight to the Me; at the grafted Ga, with the molecule's proton passed on by an NH₂ bonded to one Si; at the grafted Ga, with the molecule's proton passed on by an NH₂ bonded to one Ga and one Si. A second learned potential made 179 further searches for saddles and relaxed 200 poses of the adsorbed gas. 9 of the lowest paths were then tried in DFT. The record gives one that runs downhill from the gas if there is one, and otherwise the lowest, preferring those without side reactions. Each saddle has a negative curvature in DFT, and was followed down on both sides. A lower path, or another reaction altogether, may exist. Any barrier between the gas and the path's start wasn't searched for in DFT.", "clusters": "A value “on a cluster” is the slab's in HSE06-D3(BJ), plus the named method's less HSE06-D3(BJ)'s on C2H24GaN7Si3, which is cut from each structure around the reacting atoms, with H on its 8 cut bonds. A gas is its own cluster. Those runs are PySCF's, all-electron and scalar-relativistic (X2C), with density fitting and no counterpoise correction. The functionals are in x2c-TZVPPall with added diffuse functions, and the VV10 and rVV10 terms are evaluated on densities that were converged without them. Whatever the cluster leaves out, such as most of a molecule's binding by dispersion, stays the hybrid's. As a test of the cut, the change from r²SCAN+rVV10 to HSE06-D3(BJ) in the barrier differs by 0.03 eV between cluster and slab, or 2% of that value. In six other cases, ωB97M-V's values on a cluster lay a mean 0.07 eV (6%) from its values on the whole slab in our DFT code, mostly binding more, and 0.19 eV (25%) for one adsorption.", "zero_point_terms": "They are harmonic, from the vibrations of 16 atoms at and around the reacting bonds, with all the others held. Each is for r²SCAN+rVV10's own states, and needn't suit a method whose value is between others. None is given for a value whose free molecule isn't wholly among those atoms. DFT's are from central differences of 0.03 Å, which soften the turning of an X–H, so that a free H₂'s or HF's reads up to about 200i cm⁻¹. "}, "known_errors": ["This sort of step missed our check against measurements. Against 4 measured apparent activation energies, of silanes with silica's OH and of water with Al–CH₃, with zero-point terms added, r²SCAN+rVV10 was off by 0.27 eV on average (31% of their mean size), and too low in 2. On the same structures the error was 0.26 eV (30%) in HSE06-D3(BJ), 0.28 eV (33%) in rev-vdW-DF2, 0.48 eV (56%) in RPBE. Of 5 differences over 0.3 eV between those cases, r²SCAN+rVV10 had the right sign in 3, and was off by 0.45 eV (55%) on average. One reference was measured in supercritical CO₂, and one is our slope through two measured rates. No barrier of a metal precursor, or on a nitride, was checked. As a rough test of energies, one molecule's ligand exchanges in r²SCAN+rVV10 released this share of a whole cycle's measured heat, which includes the film's condensation: 72% for Al₂O₃. These checks, and any counts of repeated searches, are from calculations in our DFT code, another code. On our DFT code's structures for 81 cases, VASP's barriers and energies differed from that code's by a mean 0.016 eV in r²SCAN+rVV10 (1.4% of their mean size), by 0.009 eV or less in HSE06-D3(BJ) and RPBE (under 1%), and by 0.031 eV in rev-vdW-DF2 (3%). In the 38 quickest of 64 cases that were repeated whole, r²SCAN+rVV10's values differed by a median 0.013 eV (1%). But three of those searches ended with another path or site, and had values up to fourfold, or 1.5 eV, apart.", "In 97 random steps of this kind, searched with one potential, a second search with twice the tries found a path more than 0.1 eV lower, or one with no barrier, in 16, where barriers averaged 0.9 eV. Three slower ones hadn't ended, and neither search can find a mechanism that wasn't among its routes.", "In our DFT code, a finer k-mesh moved barriers and reaction energies by under 0.01 eV on average (under 1%), and by 0.17 eV at most.", "Energies are electronic ones, extrapolated to no smearing, with no zero-point, thermal or entropy terms and no spin–orbit coupling. They hold for this slab and coverage, and the slab's size wasn't varied for this case."], "reacting_bonds": {"site_and_mechanism": "at the grafted Ga, with the molecule's proton passed on by an NH₂ bonded to one Si", "bonds_to_form": ["Ga159–N168", "H170–N152", "H155–C160"], "bonds_to_break": ["N168–H170", "N152–H155", "Ga159–C160"]}, "outcome": "Two saddles were found on the path.", "values": [{"quantity": "barrier", "definition": "The energy of saddle 1 less that of the adsorbed complex. It's the path's largest rise from a minimum to a later saddle. The path itself starts 0.10 eV above the latter, and no barrier between those two was calculated. In RPBE, another of the path's saddles or minima gives a larger value, which is the one given.", "eV": {"r²SCAN+rVV10": 1.49, "HSE06-D3(BJ)": 1.57, "rev-vdW-DF2": 1.46, "RPBE": 1.63, "ωB97M-V on a cluster": 1.69}, "agreement": "The slab's 3 methods with dispersion span 0.11 eV, or 7% of r²SCAN+rVV10's value.", "zero_point_term_to_add_eV": {"r²SCAN+rVV10": -0.15}}, {"quantity": "saddle's energy from the gas", "definition": "The energy of saddle 1 less that of the reactants apart. It's negative where the saddle lies below the gas's level.", "eV": {"r²SCAN+rVV10": 0.9, "HSE06-D3(BJ)": 1.01, "rev-vdW-DF2": 0.92, "RPBE": 1.34, "ωB97M-V on a cluster": 1.16}, "agreement": "The slab's 3 methods with dispersion agree on the sign, and span 0.11 eV, or 12% of r²SCAN+rVV10's value. RPBE, without dispersion, has the same sign as r²SCAN+rVV10."}, {"quantity": "reverse barrier", "definition": "The energy of saddle 1 less that of intermediate 1. It's the largest such rise on the way back from the path's end.", "eV": {"r²SCAN+rVV10": 1.95, "HSE06-D3(BJ)": 2.03, "rev-vdW-DF2": 1.97, "RPBE": 2.38, "ωB97M-V on a cluster": 2.15}, "agreement": "The slab's 3 methods with dispersion span 0.08 eV, or 4% of r²SCAN+rVV10's value.", "zero_point_term_to_add_eV": {"r²SCAN+rVV10": -0.08}}, {"quantity": "adsorption energy", "definition": "The energy of the adsorbed complex less that of the reactants apart. It's negative where the gas binds, before it reacts. Only places near the reacting sites were searched.", "eV": {"r²SCAN+rVV10": -0.58, "HSE06-D3(BJ)": -0.55, "rev-vdW-DF2": -0.54, "RPBE": -0.08, "ωB97M-V on a cluster": -0.53}, "agreement": "The slab's 3 methods with dispersion agree on the sign, and span 0.04 eV, or 7% of r²SCAN+rVV10's value. RPBE, without dispersion, has the same sign as r²SCAN+rVV10."}, {"quantity": "reaction energy", "definition": "The energy of the products apart less that of the reactants apart. It's negative where the step releases energy. The surface after was relaxed from this path's end, and may not be in its lowest form.", "eV": {"r²SCAN+rVV10": -0.67, "HSE06-D3(BJ)": -0.61, "rev-vdW-DF2": -0.65, "RPBE": -0.63, "ωB97M-V on a cluster": -0.62}, "agreement": "The slab's 3 methods with dispersion agree on the sign, and span 0.06 eV, or 9% of r²SCAN+rVV10's value. RPBE, without dispersion, has the same sign as r²SCAN+rVV10."}, {"quantity": "reaction energy to the lowest product found", "definition": "The same equation's energy, to the lowest product of a separate search over sites and conformers, which a learned potential proposed and DFT relaxed. No path to that product was calculated. This case's series take this value. Its route or site, before it relaxed: at the grafted Ga, with the molecule's proton passed on by an NH₂ bonded to one Ga and one Si. In it N133 is bonded to H170, H136 and Si86; Ga159 is bonded to N101, N168, C160 and N152; N168 is bonded to H171, N169 and Ga159; H170 is bonded to N133.", "eV": {"r²SCAN+rVV10": -1.16, "HSE06-D3(BJ)": -1.03, "rev-vdW-DF2": -1.1, "RPBE": -0.88}, "agreement": "The slab's 3 methods with dispersion agree on the sign, and span 0.13 eV, or 11% of r²SCAN+rVV10's value. RPBE, without dispersion, has the same sign as r²SCAN+rVV10."}, {"quantity": "reaction energy before anything leaves", "definition": "The energy of the path's end less that of the reactants apart.", "eV": {"r²SCAN+rVV10": -0.85, "HSE06-D3(BJ)": -0.8, "rev-vdW-DF2": -0.81, "RPBE": -0.51, "ωB97M-V on a cluster": -0.8}, "agreement": "The slab's 3 methods with dispersion agree on the sign, and span 0.05 eV, or 6% of r²SCAN+rVV10's value. RPBE, without dispersion, has the same sign as r²SCAN+rVV10."}, {"quantity": "desorption energy of what leaves", "definition": "The energy of the products apart less that of the path's end. It includes the surface's relaxation afterwards, and no barrier to it was searched for.", "eV": {"r²SCAN+rVV10": 0.18, "HSE06-D3(BJ)": 0.19, "rev-vdW-DF2": 0.16, "RPBE": -0.12, "ωB97M-V on a cluster": 0.18}, "agreement": "The slab's 3 methods with dispersion agree on the sign, and span 0.03 eV, or 17% of r²SCAN+rVV10's value. RPBE, without dispersion, has the opposite sign to r²SCAN+rVV10.", "zero_point_term_to_add_eV": {"r²SCAN+rVV10": -0.03}}], "rate_constants": {"about": "log₁₀ of rates in s⁻¹ over one saddle at one site, by harmonic transition-state theory. Each takes its method's energies, and r²SCAN+rVV10's quantum vibrations of the atoms that the zero-point terms cover, with those under 50 cm⁻¹ raised to that. The spread is that of the methods with dispersion. It isn't the whole error, since tunnelling, other paths, anharmonic motion and the other atoms' entropy are left out. None is given where a barrier is too low for the theory, or from a molecule that the method binds by under 3kT. They haven't been checked against measurements, and aren't rates of growth or etching.", "tables": [{"of": "From the adsorbed complex over saddle 1. The molecule can desorb instead, so this doesn't rank gases by how readily they react. In RPBE another saddle or minimum gives a larger rise, so there the step is probably slower.", "rates": [{"celsius": 100, "log10_per_second": {"r²SCAN+rVV10": -5.2, "HSE06-D3(BJ)": -6.2, "rev-vdW-DF2": -4.8, "RPBE": null, "ωB97M-V on a cluster": -7.9}, "spread_in_decades": 3.1}, {"celsius": 200, "log10_per_second": {"r²SCAN+rVV10": -1.3, "HSE06-D3(BJ)": -2.1, "rev-vdW-DF2": -1.0, "RPBE": null, "ωB97M-V on a cluster": -3.5}, "spread_in_decades": 2.5}, {"celsius": 300, "log10_per_second": {"r²SCAN+rVV10": 1.2, "HSE06-D3(BJ)": 0.5, "rev-vdW-DF2": 1.5, "RPBE": null, "ωB97M-V on a cluster": -0.5}, "spread_in_decades": 2.0}, {"celsius": 400, "log10_per_second": {"r²SCAN+rVV10": 3.0, "HSE06-D3(BJ)": 2.4, "rev-vdW-DF2": 3.2, "RPBE": null, "ωB97M-V on a cluster": 1.5}, "spread_in_decades": 1.7}]}, {"of": "Backwards from intermediate 1 over saddle 1. The molecule can desorb instead, so this doesn't rank gases by how readily they react.", "rates": [{"celsius": 100, "log10_per_second": {"r²SCAN+rVV10": -14.9, "HSE06-D3(BJ)": -16.0, "rev-vdW-DF2": -15.1, "RPBE": -20.7, "ωB97M-V on a cluster": -17.6}, "spread_in_decades": 2.7}, {"celsius": 200, "log10_per_second": {"r²SCAN+rVV10": -9.7, "HSE06-D3(BJ)": -10.6, "rev-vdW-DF2": -9.9, "RPBE": -14.3, "ωB97M-V on a cluster": -11.8}, "spread_in_decades": 2.1}, {"celsius": 300, "log10_per_second": {"r²SCAN+rVV10": -6.3, "HSE06-D3(BJ)": -7.0, "rev-vdW-DF2": -6.5, "RPBE": -10.1, "ωB97M-V on a cluster": -8.0}, "spread_in_decades": 1.7}, {"celsius": 400, "log10_per_second": {"r²SCAN+rVV10": -3.9, "HSE06-D3(BJ)": -4.5, "rev-vdW-DF2": -4.0, "RPBE": -7.2, "ωB97M-V on a cluster": -5.4}, "spread_in_decades": 1.5}]}]}, "notes": ["Where two minima follow each other on the path, the saddle between them wasn't located. They can differ in conformation or in bonding.", "HSE06-D3(BJ)'s exact exchange is on VASP's coarser grid (PRECFOCK = Fast). "], "states": {"about": "All of these are r²SCAN+rVV10's, unless a key names another method. An atom's number is its place in the cell, and a bonded neighbour is any atom within about 1.3 times the sum of the covalent radii, which at a saddle can be a mere contact. Energies count from the surface before the step, with any arriving gas far away. An imaginary wavenumber is from DFT's curvature along a direction that the optimiser's model gave, so its size is roughly a lower limit. Stiff vibrations are the harmonic ones above 1300 cm⁻¹, of the atoms around the reacting bonds alone. A slab's gap and edges are those of the whole thin slab at its k-points, surface states and underside included, so they aren't the material's own. Where a molecule has no bound empty level, its LUMO is a state of its box. The dipole is the whole cell's, and is positive where its positive end is on top. Bader's charges are from VASP's smooth valence density, in basins that critic2 found, and in tests lay up to 0.23 e from those of our DFT code (about 6% of Si's, and 10% of H's). ", "in_order": [{"state": "the surface before the step", "is": "a minimum", "lengths_Å": {"H155–C160": 3.27, "N152–H155": 1.01, "Ga159–C160": 2.01}, "stiff_vibrations_per_cm": [1460, 1475, 1571, 2987, 3059, 3084, 3516, 3634], "bonded_neighbours_Å": {"N152": "H158 1.01, H155 1.01, Si93 1.71", "H155": "N152 1.01", "Ga159": "N101 1.97, N133 2.07, C164 1.99, C160 2.01", "C160": "H161 1.09, H163 1.10, H162 1.10, Ga159 2.01"}, "bader_charges_e": {"N152": -1.67, "H155": 0.44, "Ga159": 1.43, "C160": -0.32}, "gap_eV": {"r²SCAN+rVV10": 3.82, "HSE06-D3(BJ)": 4.36}, "band_edges_from_the_vacuum_eV": {"r²SCAN+rVV10": {"highest_filled": -4.62, "lowest_empty": -0.79}, "HSE06-D3(BJ)": {"highest_filled": -5.21, "lowest_empty": -0.85}}, "dipole_e_Å": 0.44}, {"state": "the arriving gas", "is": "a molecule of N₂H₄", "lengths_Å": {"N168–H170": 1.02}, "stiff_vibrations_per_cm": [1319, 1669, 3424, 3526], "bonded_neighbours_Å": {"N168": "H171 1.01, H170 1.02, N169 1.43", "H170": "N168 1.02"}, "bader_charges_e": {"N168": -0.81, "H170": 0.4}, "homo_lumo_gap_eV": {"r²SCAN+rVV10": 5.76, "HSE06-D3(BJ)": 6.31}}, {"state": "the adsorbed complex", "is": "a minimum off the path, the lowest that was found with the gas whole, which may lie at another site", "energy_eV": -0.58, "lengths_Å": {"N168–H170": 1.02, "N168–H136": 2.19, "N169–H157": 2.29}, "bonded_neighbours_Å": {"H136": "N133 1.03", "H157": "N151 1.02", "N168": "H170 1.02, H171 1.02, N169 1.44", "N169": "H172 1.01, H173 1.02, N168 1.44", "H170": "N168 1.02"}, "bader_charges_e": {"H136": 0.49, "H157": 0.46, "N168": -0.82, "N169": -0.82, "H170": 0.39, "sum over the atoms from the gas": 0.02}, "gap_eV": {"r²SCAN+rVV10": 3.65, "HSE06-D3(BJ)": 4.08}, "dipole_e_Å": 0.75}, {"state": "the path's start", "is": "a minimum", "energy_eV": -0.48, "lengths_Å": {"Ga159–N168": 4.76, "H170–N152": 2.95, "H155–C160": 2.85, "N168–H170": 1.02, "N152–H155": 1.03, "Ga159–C160": 2.0}, "other_bonds_since_the_reactants": "N152–Ga159 formed, and N133–Ga159 parted"}, {"state": "saddle 1", "is": "a saddle", "energy_eV": 0.9, "lengths_Å": {"Ga159–N168": 5.29, "H170–N152": 3.1, "H155–C160": 1.42, "N168–H170": 1.02, "N152–H155": 1.33, "Ga159–C160": 2.3}, "angles_deg": {"H170–N168–Ga159": 54, "C160–Ga159–N168": 40, "N168–H170–N152": 133, "H155–N152–H170": 73, "N152–H155–C160": 161, "Ga159–C160–H155": 54}, "imaginary_wavenumber_per_cm": 1420, "bonded_neighbours_Å": {"N152": "H158 1.02, H155 1.33, Si93 1.73, Ga159 2.03", "H155": "N152 1.33, Ga159 1.85", "Ga159": "H155 1.85, N101 1.89, N152 2.03, C164 1.96, C160 2.30", "C160": "H161 1.09, H162 1.10, H163 1.10, Ga159 2.30", "N168": "H171 1.01, H170 1.02, N169 1.44", "H170": "N168 1.02"}, "bader_charges_e": {"N152": -1.71, "H155": 0.37, "Ga159": 1.51, "C160": -0.35, "N168": -0.82, "H170": 0.39}, "gap_eV": {"r²SCAN+rVV10": 3.77, "HSE06-D3(BJ)": 4.28}, "dipole_e_Å": 0.37, "other_bonds_since_the_reactants": "N152–Ga159 formed, and N133–Ga159 parted"}, {"state": "intermediate 1", "is": "a minimum", "energy_eV": -1.05, "lengths_Å": {"Ga159–N168": 4.9, "H170–N152": 3.21, "H155–C160": 1.09, "N168–H170": 1.02, "N152–H155": 4.18, "Ga159–C160": 4.52}, "bonded_neighbours_Å": {"N152": "H158 1.01, Si93 1.71, Ga159 1.86", "H155": "C160 1.09", "Ga159": "N152 1.86, N101 1.89, N142 2.36, C164 1.95", "C160": "H155 1.09, H162 1.09, H163 1.09, H161 1.09", "N168": "H171 1.01, H170 1.02, N169 1.44", "H170": "N168 1.02"}, "bader_charges_e": {"N152": -1.76, "H155": 0.03, "Ga159": 1.54, "C160": 0.04, "N168": -0.82, "H170": 0.39}, "gap_eV": {"r²SCAN+rVV10": 3.73, "HSE06-D3(BJ)": 4.26}, "dipole_e_Å": 0.42, "other_bonds_since_the_reactants": "N142–Ga159 and N152–Ga159 formed, and N133–Ga159 parted"}, {"state": "intermediate 2", "is": "a minimum", "energy_eV": -0.98, "lengths_Å": {"Ga159–N168": 3.8, "H170–N152": 2.23, "H155–C160": 1.09, "N168–H170": 1.02, "N152–H155": 4.69, "Ga159–C160": 4.84}, "other_bonds_since_the_reactants": "N142–Ga159 and N152–Ga159 formed, and N133–Ga159 parted"}, {"state": "saddle 2", "is": "a saddle", "energy_eV": 0.39, "lengths_Å": {"Ga159–N168": 2.7, "H170–N152": 1.07, "H155–C160": 1.09, "N168–H170": 1.66, "N152–H155": 5.15, "Ga159–C160": 4.72}, "angles_deg": {"H170–N168–Ga159": 54, "C160–Ga159–N168": 55, "N168–H170–N152": 149, "H155–N152–H170": 43, "N152–H155–C160": 135, "Ga159–C160–H155": 53}, "imaginary_wavenumber_per_cm": 263, "bonded_neighbours_Å": {"N152": "H158 1.01, H170 1.07, Si93 1.76, Ga159 1.99", "H155": "C160 1.09", "Ga159": "N101 1.91, N152 1.99, N142 2.16, C164 1.96", "C160": "H162 1.09, H163 1.09, H161 1.09, H155 1.09", "N168": "H171 1.02, N169 1.47", "H170": "N152 1.07"}, "bader_charges_e": {"N152": -1.69, "H155": 0.04, "Ga159": 1.59, "C160": 0.01, "N168": -0.92, "H170": 0.55}, "gap_eV": {"r²SCAN+rVV10": 2.87, "HSE06-D3(BJ)": 3.45}, "dipole_e_Å": 0.57, "other_bonds_since_the_reactants": "N142–Ga159 and N152–Ga159 formed, and N133–Ga159 parted"}, {"state": "the path's end", "is": "a minimum", "energy_eV": -0.85, "lengths_Å": {"Ga159–N168": 1.96, "H170–N152": 1.03, "H155–C160": 1.09, "N168–H170": 2.47, "N152–H155": 6.1, "Ga159–C160": 5.24}, "bonded_neighbours_Å": {"N152": "H158 1.02, H170 1.03, Si93 1.77, Ga159 2.01", "H155": "C160 1.09", "Ga159": "N101 1.95, N168 1.96, N152 2.01, C164 2.00", "C160": "H162 1.09, H155 1.09, H161 1.09, H163 1.09", "N168": "H171 1.02, N169 1.45, Ga159 1.96", "H170": "N152 1.03"}, "bader_charges_e": {"N152": -1.65, "H155": -0.02, "Ga159": 1.6, "C160": 0.05, "N168": -0.88, "H170": 0.47}, "gap_eV": {"r²SCAN+rVV10": 3.52, "HSE06-D3(BJ)": 4.0}, "dipole_e_Å": 0.74, "other_bonds_since_the_reactants": "N152–Ga159 formed, and N133–Ga159 parted"}, {"state": "the surface after the step", "is": "a minimum", "lengths_Å": {"Ga159–N168": 1.96, "H170–N152": 1.03, "N168–H170": 2.47}, "stiff_vibrations_per_cm": [1383, 1524, 3236, 3389, 3416], "bonded_neighbours_Å": {"N152": "H158 1.02, H170 1.03, Si93 1.77, Ga159 2.01", "Ga159": "N101 1.95, N168 1.96, N152 2.01, C164 2.00", "N168": "H171 1.02, N169 1.45, Ga159 1.96", "H170": "N152 1.03"}, "bader_charges_e": {"N152": -1.65, "Ga159": 1.6, "N168": -0.89, "H170": 0.47}, "gap_eV": {"r²SCAN+rVV10": 3.53, "HSE06-D3(BJ)": 4.01}, "band_edges_from_the_vacuum_eV": {"r²SCAN+rVV10": {"highest_filled": -4.22, "lowest_empty": -0.69}, "HSE06-D3(BJ)": {"highest_filled": -4.84, "lowest_empty": -0.83}}, "dipole_e_Å": 0.75, "other_bonds_since_the_reactants": "N152–Ga159 formed, and N133–Ga159 parted"}, {"state": "the leaving gas", "is": "a molecule of CH₄", "lengths_Å": {"H155–C160": 1.09}, "bonded_neighbours_Å": {"H155": "C160 1.09", "C160": "H163 1.09, H155 1.09, H161 1.09, H162 1.09"}, "bader_charges_e": {"H155": -0.01, "C160": 0.12}, "homo_lumo_gap_eV": {"r²SCAN+rVV10": 9.69, "HSE06-D3(BJ)": 10.15}}]}, "structures": {"about": "Positions in Å of the reacting groups and the atoms that hold them, with the vacuum along +z. The slab is periodic in its plane, so two bonded atoms may be printed a cell apart. The minima and saddles are r²SCAN+rVV10's.", "the path's start": "Si93 7.79 8.96 12.99; N101 4.63 10.08 13.04; N142 4.26 12.69 14.34; N152 6.94 9.07 14.56; H155 7.37 9.84 15.07; H158 7.15 8.24 15.11; Ga159 4.87 9.35 14.83; C160 4.96 10.59 16.40; H161 5.63 11.44 16.29; H162 5.33 9.96 17.22; H163 3.98 10.96 16.73; C164 4.46 7.61 15.66; N168 9.27 10.41 16.29; N169 10.40 11.31 16.39; H170 9.58 9.57 15.78; H171 9.03 10.14 17.23; H172 10.32 11.93 15.58; H173 11.26 10.79 16.26", "saddle 1": "Si93 7.76 8.95 13.02; N101 4.62 10.07 13.03; N142 4.27 12.64 14.37; N152 6.83 8.89 14.48; H155 6.43 9.87 15.28; H158 7.19 8.17 15.10; Ga159 4.83 9.16 14.67; C160 5.69 10.61 16.24; H161 6.23 11.55 16.13; H162 6.07 10.09 17.13; H163 4.65 10.86 16.47; C164 4.27 7.83 15.99; N168 9.51 10.73 16.58; N169 10.77 11.36 16.25; H170 9.35 9.93 15.96; H171 9.60 10.37 17.52; H172 10.54 12.06 15.55; H173 11.37 10.70 15.77", "saddle 2": "Si93 7.74 8.91 12.98; N101 4.60 10.04 12.94; N142 4.67 12.09 14.47; N152 6.79 8.87 14.46; H155 6.43 13.65 16.34; H158 6.62 7.91 14.76; Ga159 5.20 10.01 14.76; C160 5.66 14.21 16.88; H161 5.03 14.74 16.17; H162 6.13 14.93 17.55; H163 5.07 13.51 17.47; C164 4.40 9.48 16.47; N168 7.41 10.88 16.04; N169 8.80 10.44 16.20; H170 7.24 9.44 15.25; H171 7.11 11.27 16.94; H172 8.91 9.88 17.04; H173 9.43 11.24 16.30", "the path's end": "Si93 7.76 8.89 12.96; N101 4.67 10.10 13.02; N142 4.37 12.30 14.49; N152 6.79 8.73 14.43; H155 5.60 14.38 16.40; H158 6.45 7.77 14.43; Ga159 5.33 10.04 14.86; C160 4.68 14.92 16.63; H161 4.21 15.25 15.71; H162 4.93 15.80 17.23; H163 4.01 14.28 17.20; C164 4.35 9.15 16.35; N168 6.67 11.19 15.71; N169 7.60 10.44 16.52; H170 7.40 8.87 15.25; H171 6.21 11.89 16.29; H172 7.22 10.24 17.44; H173 8.44 11.00 16.66"}, "run_times": ["search for the lowest product with the learned potential PET-MAD and D3(BJ), 2 runs (172 to 173 atoms): 1,349 to 1,481 s each on 16 vCPUs (AMD EPYC).", "first guesses at the step's saddles with the learned potential PET-MAD and D3(BJ), 2 runs (172 to 173 atoms): 752 to 1,197 s each on 16 vCPUs (AMD EPYC).", "relaxations with a learned potential, and not DFT, 3 runs (167 to 173 atoms): 51 to 60 s each on one shared H100.", "checks of the proposed structures with the learned potential PET-MAD and D3(BJ), 3 runs (172 to 173 atoms): 50 to 270 s each on 8 vCPUs (AMD EPYC).", "search for the step's paths with the learned potential PET-MAD and D3(BJ) (173 atoms): 12,879 s on 16 vCPUs (AMD EPYC).", "searches for saddles and their ends with a learned potential, and not DFT, 3 runs (173 atoms): 55 to 641 s each on one shared H100.", "single points of a molecule or a capped cluster in HSE06-D3(BJ), ωB97M-V, r²SCAN+rVV10, in a triple-zeta basis, in PySCF, 7 runs (31 to 37 atoms): 250 to 399 s each on 16 vCPUs (AMD EPYC, Intel Xeon).", "single points of a molecule or a capped cluster in HSE06-D3(BJ), ωB97M-V, r²SCAN+rVV10, in a triple-zeta basis, in PySCF, 2 runs (5 to 6 atoms): 10 to 22 s each on 8 vCPUs (AMD EPYC, Intel Xeon)."]}